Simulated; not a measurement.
{"formula": "KMgPO4·6H2O", "space_group": "Pmn2_1", "property": "band gap", "method": {"name": "HSE06, without phonons or spin–orbit coupling, but for the values that name the coupling", "program": "dft"}, "notes": ["HSE06's band edges were sought on its k-mesh, at points where the ground state's bands lie at or near their edges, and where its own levels pointed to a narrower gap. So a place that symmetry doesn't fix is usually taken from those bands, and is only rough.", "Coordinates of k are in the reciprocal axes of the conventional cell."], "structure": {"cell": {"a": 6.814, "b": 6.1, "c": 11.001}, "sites": [["K", "2a", 0, 0.1338, 0.0066], ["Mg", "2a", 0, 0.1191, 0.3537], ["H", "2a", 0, 0.6682, 0.3883], ["H", "2a", 0, 0.7698, 0.5212], ["H", "4b", 0.1181, 0.5018, 0.2352], ["H", "4b", 0.204, 0.2864, 0.5458], ["H", "4b", 0.1757, 0.6782, 0.9251], ["H", "4b", 0.1783, 0.8824, 0.7085], ["H", "4b", 0.2497, 0.1297, 0.7192], ["P", "2a", 0, 0.5002, 0.7277], ["O", "2a", 0, 0.4365, 0.275], ["O", "2a", 0, 0.5179, 0.8669], ["O", "2a", 0, 0.7316, 0.6693], ["O", "2a", 0, 0.8065, 0.4331], ["O", "4b", 0.186, 0.3791, 0.6841], ["O", "4b", 0.206, 0.0241, 0.2286], ["O", "4b", 0.2288, 0.2206, 0.4646]], "relaxed_in": "r²SCAN+rVV10", "starting_structure": "a measured one from the Crystallography Open Database"}, "values": {"band_gap_eV": 6.62, "gap_type": "indirect, but nearly direct", "valence_top_at": "near k = (0.26, 0.5, 0.02)", "conduction_bottom_at": "Γ", "least_direct_gap_eV": 6.65, "least_direct_gap_at": "Γ", "band_gap_with_spin_orbit_eV": 6.62}, "ground_state": {"method": "r²SCAN+rVV10", "program": "dft", "energy_above_hull_meV_per_atom": 0, "band_gap_eV": 5.35, "magnetic_order": "none"}, "notes_on_the_results": {"notes": ["Spin–orbit coupling doesn't change the gap in r²SCAN on this structure, and so is taken not to change HSE06's."], "on_the_method": {"known_error": "In our tests on 19 crystals other than halides to which it gave over 6 eV, HSE06 missed the measured gap, mostly an edge of absorption, by 0.65 eV on average, and was usually too narrow."}}, "run_times": {"this_property": ["HSE06 single point with band energies (50 atoms, 18 k-points, bands at 7 k-points): 78 s on 16 vCPUs (AMD EPYC).", "r²SCAN single point (50 atoms, 24 k-points): 53 s on 4 vCPUs (Intel Xeon).", "r²SCAN single point (50 atoms, 90 k-points): 21 s on 16 vCPUs (AMD EPYC).", "r²SCAN single point with band energies, 2 runs (50 atoms, 24 k-points): 17 s (bands at 14 k-points) and 31 s (bands at 58 k-points) on 16 vCPUs (AMD EPYC).", "r²SCAN+SOC single point with band energies (50 atoms, 24 k-points, with a search for the band edges over many further k-points): 2.1 min on 16 vCPUs (AMD EPYC).", "Together these used 77 vCPU-minutes.", "Of these, the runs added for a study of the band edges with spin–orbit coupling (methods run: r²SCAN, r²SCAN+SOC) used 56 vCPU-minutes.", "A calculation may also rest on runs that weren't added for it."]}}